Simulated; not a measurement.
{"formula": "C14H14N2NiO5S2", "space_group": "P-1", "property": "orbital make-up of the electronic states", "method": {"name": "r²SCAN+rVV10, with Löwdin's projections of the states", "program": "our DFT code", "known_error": "In our tests on 61 crystals, our DFT code and VASP agreed within 0.05 eV on a centre and 1 point on a share nine times in ten, but another choice of orbitals often changes a share by 10 to 60% of itself, and typically moves a centre by 0.1 eV, or by 0.3 for an early metal's d and 0.7 for a metal's p."}, "notes": ["Our DFT code projects the states on free atoms' orbitals, made orthogonal by Löwdin's method, and our own script averages over energy, so counts and shares are approximate.", "A shell's centre is the mean energy of the middle 80% of its filled states, over all its element's atoms, and its marks are the means around their 10% and 90% points. Its count includes its share of the bonds, so a formally empty shell has one too.", "Energies are from the valence-band top, and states are counted down to −12 eV. A shell may have gaps between its marks, so its centre is a mean and needn't be a level. Weight in a distant band can pull a mark far out, and the centre too.", "The shares of the highest filled and the lowest empty state are means over any states that are degenerate with them. Those within 0.3 eV can differ, since a flatter band nearby can outweigh that state.", "The rest of the states lies in shells that aren't named, such as most elements' outer s, or in no orbital, as between the atoms. Most metals' empty p shells aren't projected on, so their neighbours' counts and shares take in part of that weight.", "The remaining notes are on the crystal's structure and ground state.", "Without a U, the gap in r²SCAN+rVV10 of a compound with moments on an open d shell can be several times too narrow.", "r²SCAN+rVV10 can choose the wrong magnetic order, or give one to a crystal that really has none."], "caution": "Some of these results are doubtful; see the notes after them.", "structure": {"cell": {"a": 8.06, "b": 10.137, "c": 10.72, "alpha": 67.05, "beta": 70.96, "gamma": 86.67}, "sites": [["N", "2i", 0.1166, 0.1223, 0.1663], ["N", "2i", 0.1347, 0.5484, 0.7286], ["H", "2i", 0.0817, 0.5086, 0.308], ["H", "2i", 0.0548, 0.3048, 0.6106], ["H", "2i", 0.12, 1.0008, 0.3714], ["H", "2i", 0.123, 0.2234, 0.9566], ["H", "2i", 0.1613, 0.0873, 0.6064], ["H", "2i", 0.1864, 0.521, 0.0343], ["H", "2i", 0.2649, 0.8018, 0.3146], ["H", "2i", 0.2615, 0.0331, 0.8806], ["H", "2i", 0.2687, 0.4241, 0.1533], ["H", "2i", 0.3478, 0.0677, 0.4773], ["H", "2i", 0.3697, 0.5856, 0.7548], ["H", "2i", 0.474, 0.9154, 0.8048], ["H", "2i", 0.4821, 0.2649, 0.1615], ["H", "2i", 0.5266, 0.409, 0.6728], ["Ni", "2i", 0.0068, 0.7111, 0.7828], ["C", "2i", 0.0528, 0.4691, 0.6876], ["C", "2i", 0.1309, 0.364, 0.641], ["C", "2i", 0.1558, 0.0047, 0.2634], ["C", "2i", 0.156, 0.1276, 0.0328], ["C", "2i", 0.2198, 0.256, 0.3936], ["C", "2i", 0.2359, 0.8928, 0.231], ["C", "2i", 0.2338, 0.0195, 0.991], ["C", "2i", 0.2597, 0.7758, 0.8356], ["C", "2i", 0.2784, 0.8989, 0.091], ["C", "2i", 0.2755, 0.1469, 0.5154], ["C", "2i", 0.3013, 0.5217, 0.7238], ["C", "2i", 0.3056, 0.3381, 0.6341], ["C", "2i", 0.3906, 0.4202, 0.6774], ["C", "2i", 0.4184, 0.8047, 0.87], ["O", "2i", 0.072, 0.221, 0.3923], ["O", "2i", 0.1357, 0.6835, 0.9314], ["O", "2i", 0.2161, 0.4226, 0.0822], ["O", "2i", 0.2577, 0.8384, 0.7098], ["O", "2i", 0.3206, 0.3645, 0.3041], ["S", "2i", 0.3878, 0.7578, 0.0561], ["S", "2i", 0.4257, 0.2145, 0.5727]], "relaxed_in": "r²SCAN+rVV10", "starting_structure": "a measured one from the Crystallography Open Database"}, "values": {"filled_shells": {"N 2p": {"electrons_per_atom": 3.6, "centre_eV": -5.08, "lower_mark_eV": -10.3, "upper_mark_eV": -1.7}, "H 1s": {"electrons_per_atom": 0.6, "centre_eV": -6.51, "lower_mark_eV": -10.0, "upper_mark_eV": -3.8}, "Ni 3d": {"electrons_per_atom": 8.3, "centre_eV": -1.44, "lower_mark_eV": -4.3, "upper_mark_eV": -0.4}, "C 2p": {"electrons_per_atom": 2.6, "centre_eV": -5.69, "lower_mark_eV": -9.7, "upper_mark_eV": -2.0}, "O 2p": {"electrons_per_atom": 4.8, "centre_eV": -4.17, "lower_mark_eV": -8.0, "upper_mark_eV": -1.5}, "S 3p": {"electrons_per_atom": 3.8, "centre_eV": -3.16, "lower_mark_eV": -7.0, "upper_mark_eV": -0.6}}, "shares_within_0.3_eV_of_the_valence_band_top_percent": {"Ni 3d": 39, "O 2p": 21, "N 2p": 21, "C 2p": 6, "S 3p": 2, "H 1s": 2, "the rest": 9}, "shares_within_0.3_eV_of_the_conduction_band_bottom_percent": {"C 2p": 50, "Ni 3d": 21, "N 2p": 15, "S 3p": 4, "O 2p": 3, "H 1s": 1, "the rest": 6}, "shares_of_the_highest_filled_state_percent": {"Ni 3d": 38, "N 2p": 21, "O 2p": 21, "C 2p": 6, "S 3p": 2, "H 1s": 2, "the rest": 9}, "shares_of_the_lowest_empty_state_percent": {"C 2p": 56, "N 2p": 17, "Ni 3d": 14, "S 3p": 5, "O 2p": 2, "H 1s": 1, "the rest": 6}}, "ground_state": {"method": "r²SCAN+rVV10", "program": "our DFT code", "energy_above_hull_meV_per_atom": 205, "magnetic_order": "antiferromagnetic", "kind_of_order_is_decided_in_this_method": false}, "notes_on_the_results": {"notes": ["What a shell has below the lowest energy that is counted, as in the 2s bands of N, O and F, is left out, so its count can be short. That limit may run through a band here, so the marks and centres of N 2p and H 1s may depend on it.", "The remaining notes are on the crystal's structure and ground state.", "The magnetic order is undecided, since the lowest states are too close to rank with confidence."]}, "run_times": {"this_property": ["Our DFT code, r²SCAN+rVV10 single point with density of states (76 atoms, 36 k-points, 288-point k-mesh for the density of states, spin-polarised): 17 min on 16 vCPUs (AMD EPYC)."]}}